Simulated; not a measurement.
{"formula": "Ag7AsS6", "space_group": "P2_13", "property": "relaxed structure and ground state", "method": {"name": "optB88-vdW", "program": "VASP 6.6.1", "in_general": "The crystal is relaxed with density functional theory in VASP, a plane-wave PAW code, using optB88-vdW, a nonlocal van der Waals functional, with spin. DFT starts from a learned potential's guess (PET-MAD or PET-OMat) where that lies near the starting structure, and from the starting structure too where the guess goes far. A few collinear magnetic orders are tried wherever a moment survives, and the relaxation keeps the starting symmetry unless such an order lowers it. All this is at 0 K, for perfectly ordered crystals, without zero-point energy, spin–orbit coupling or a Hubbard U. VASP gives the energies, forces and stresses, and our own optimiser moves the atoms and the cell, with the stress corrected for the finite cutoff."}, "structure": {"cell": {"a": 10.561}, "sites": [["Ag", "4a", 0.3478, 0.3478, 0.3478], ["Ag", "12b", 0.0118, 0.2801, 0.0081], ["Ag", "12b", 0.0745, 0.8992, 0.7366], ["As", "4a", 0.7476, 0.7476, 0.7476], ["S", "4a", 0.2155, 0.2155, 0.2155], ["S", "4a", 0.4806, 0.4806, 0.4806], ["S", "4a", 0.8699, 0.8699, 0.8699], ["S", "12b", 0.1286, 0.1196, 0.8642]], "relaxed_in": "optB88-vdW", "starting_structure": "a measured one from the Crystallography Open Database", "before_relaxation": {"space_group": "P2_13", "cell": {"a": 10.475}, "sites": [["Ag", "4a", 0.354, 0.354, 0.354], ["Ag", "12b", 0.009, 0.2733, 0.0185], ["Ag", "12b", 0.0746, 0.9034, 0.7349], ["As", "4a", 0.7527, 0.7527, 0.7527], ["S", "4a", 0.2202, 0.2202, 0.2202], ["S", "4a", 0.4868, 0.4868, 0.4868], ["S", "4a", 0.8736, 0.8736, 0.8736], ["S", "12b", 0.1234, 0.1279, 0.8575]]}}, "values": {"volume_Å3_per_atom": 21.04, "density_g_per_cm3": 5.76, "formation_energy_eV_per_atom": -0.095, "band_gap_eV": 0.38, "least_direct_gap_eV": 0.38, "magnetic_order": "none"}, "measured": ["Measured at an unlisted temperature: a = 10.475 Å (Pertlik, Journal of Solid State Chemistry, 1994; COD 9012202). The relaxed volume is 2.5% larger. In the measured cell, the relaxed fractional coordinates put every atom within 0.14 Å of its measured place."], "notes_on_the_results": {"notes": ["Relaxed Ag₇AsS₆: space group P2_13, 56 atoms in the primitive cell, 21.04 Å³ per atom, 5.76 g/cm³", "Neighbours: Ag1 has 2 S at 2.42 and 2.43 Å (180° apart) and 3 Ag at 2.98 Å. Ag2 has 4 S (3 at 2.53 to 2.59 and 1 at 3.15 Å) and 2 Ag at 2.99 and 3.01 Å [AgS₄, with angles of 87 to 135°]. Ag3 has 4 S at 2.54 to 2.80 Å and 3 Ag (1 at 2.98, 1 at 2.99 and 1 at 3.01 Å) [AgS₄, with angles of 90 to 136°]. As has 4 S (3 at 2.22 and 1 at 2.24 Å) [AsS₄ tetrahedron]. S1 has 7 Ag (1 at 2.42, 3 at 2.54 and 3 at 3.15 Å). S2 has 7 Ag (1 at 2.43, 3 at 2.54 and 3 at 2.80 Å). S3 and S4 have 1 As at 2.22 to 2.24 Å and 3 Ag at 2.53 to 2.75 Å.", "Formation energy: −0.095 eV per atom, from fcc Ag (space group Fm-3m), grey As (space group R-3m) and orthorhombic S₈ (space group Fddd).", "Magnetism: no moments survive from a start with parallel spins.", "Band gap (optB88-vdW): 0.38 eV, direct, at Γ."]}, "run_times": {"this_calculation": ["The learned potential PET-MAD, first guess at the structure, which DFT may not use (56 atoms): 13 s on 4 vCPUs (AMD EPYC).", "VASP, optB88-vdW single point, 3 runs (56 atoms): from 6.8 min (4 k-points, spin-polarised, light settings) to 13 min (16 k-points) on 32 vCPUs (AMD EPYC), summing to 29 min.", "The learned potential PET-OMat, finite-difference Hessian to precondition DFT's relaxation (56 atoms): 15 s on 4 vCPUs (Intel Xeon).", "VASP, optB88-vdW relaxation (56 atoms, 3×3×3 k-mesh, 5 steps): 39 min on 32 vCPUs (AMD EPYC).", "VASP, optB88-vdW single point with band energies (56 atoms, 3×3×3 k-mesh, bands at 45 k-points): 70 min on 32 vCPUs (AMD EPYC).", "Together these used 73 vCPU-hours."]}}